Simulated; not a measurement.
{"formula": "Sr(AsF3)(AsF6)2", "space_group": "P2_12_12_1", "property": "spin–orbit splittings at the band edges", "method": {"name": "r²SCAN with spin–orbit coupling", "program": "dft", "known_error": "In our tests on 11 semiconductors with no atom heavier than tellurium, r²SCAN's split-off energies were typically 5% under the measured ones (in Carrier and Wei, arXiv:cond-mat/0403409), while its gaps are usually too narrow, and its spin splittings have had only one test against measurement (Sakano et al., arXiv:1205.3005)."}, "notes": ["The bands, and so the gap, were made self-consistent with spin–orbit coupling, with no atom moved.", "Coordinates of k are in the reciprocal axes of the conventional cell.", "The remaining notes are on the crystal's structure and ground state.", "The gap of a halide in r²SCAN is typically 25 to 35% too narrow, by our tests."], "caution": "The crystal's structure or ground state is in some doubt; see the notes after the results.", "values": {"r²SCAN_gap_without_the_coupling_eV": 6.28, "r²SCAN_gap_with_the_coupling_eV": 6.28, "valence_top_at": "near k = (0, 0.25, 0)", "conduction_bottom_at": "near k = (0, 0.25, 0)", "valence_spin_splitting_meV": 2, "conduction_spin_splitting_meV": 3}, "structure": {"cell": {"a": 10.161, "b": 10.685, "c": 11.488}, "sites": [["Sr", "4a", 0.0021, 0.1353, 0.3694], ["As", "4a", 0.0452, 0.2588, 0.0193], ["As", "4a", 0.2389, 0.062, 0.6524], ["As", "4a", 0.2454, 0.5563, 0.849], ["F", "4a", -0.0109, 0.2051, 0.1561], ["F", "4a", 0.0113, 0.9104, 0.4469], ["F", "4a", 0.1441, 0.1411, 0.547], ["F", "4a", 0.128, 0.6093, 0.7556], ["F", "4a", 0.1205, 0.9505, 0.6709], ["F", "4a", 0.1559, 0.6172, 0.9677], ["F", "4a", 0.1676, 0.4132, 0.8611], ["F", "4a", 0.1751, 0.1544, 0.7599], ["F", "4a", 0.1588, 1.0127, 0.255], ["F", "4a", 0.1335, 0.4904, 0.4438], ["F", "4a", 0.1607, 0.5009, 0.2313], ["F", "4a", 0.1355, 0.8251, 0.1324], ["F", "4a", 0.1725, 0.2985, 0.3362], ["F", "4a", 0.1877, 1.0236, 0.0423], ["F", "4a", 0.2014, 0.2858, 0.0694]], "relaxed_in": "r²SCAN", "starting_structure": "a guess, made by putting other elements into another crystal's structure, and relaxing or resizing it with learned potentials"}, "ground_state": {"method": "r²SCAN", "program": "dft", "energy_above_hull_meV_per_atom": 0, "magnetic_order": "none"}, "notes_on_the_results": {"notes": ["Without the coupling, neither edge is a threefold level that lies clear of the other bands, so no split-off energy is given.", "Spins at the valence edge: the band's two branches lie 1.8 meV apart. The edge lies 0.147 Å⁻¹ from Γ, where time reversal makes them meet, and 6.3 meV higher than the band there. That is more than the splitting, so the edge has been moved by something else, and no linear coefficient describes it.", "Spins at the conduction edge: the band's two branches lie 3.4 meV apart. The edge lies 0.147 Å⁻¹ from Γ, where time reversal makes them meet, and 17 meV lower than the band there. That is more than the splitting, so the edge has been moved by something else, and no linear coefficient describes it.", "The remaining notes are on the crystal's structure and ground state.", "The crystal's relaxation moved far from the starting structure."]}, "run_times": {"this_property": ["r²SCAN+SOC single point with band energies (76 atoms, 8 k-points, with a search for the band edges over many further k-points): 33 min on 16 vCPUs (Intel Xeon)."]}}